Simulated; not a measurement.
{"formula": "SrHfS3", "space_group": "Pnma", "property": "point defect", "of": {"defect": "Nb on Hf's site"}, "method": {"name": "r²SCAN supercell at one k-point, searched from several starting structures in PBEsol, corrected for its size, and set against HSE06's band edges", "program": "VASP 6.6.1, with our DFT code for the band edges and the permittivity, and pydefect 0.10.1 for the correction", "known_error": "Twenty donors' levels were 0.15 eV from measured ones on average, but the seven deeper than 0.1 eV were 0.4 off and the worst 1.4; formation energies were 0.5 eV off for Schottky and Frenkel pairs, nearly all in halides, and a like calculation of neutral oxygen vacancies was 0.8 eV off."}, "notes": ["Charges from +1 to −3 were calculated, in a supercell of 60 atoms whose images lie 9.8 Å apart. There, at one mean-value k-point, away from Γ, VASP relaxed 20 defect structures with PBEsol, and then, with r²SCAN, the best at each charge that the defect held. A relaxation stops, often at its first step in the second functional, once it is predicted to gain under 4 meV more in the first or 8 meV in the second, and that gain is counted. One that runs out of steps may have up to 50 meV left. The size correction (after Kumagai and Oba) uses a static permittivity of 36 to 40 by axis.", "The remaining notes are on the crystal's structure and ground state.", "The gap in r²SCAN is typically 20 to 30% too narrow, by our tests.", "With spin–orbit coupling a gap in r²SCAN is usually too narrow, so it needn't be nearer the real one than the gap without."], "caution": "Some of these results are doubtful; see the notes after them.", "values": {"host_band_gap_eV": 2.32, "stable_charges": [1, 0, -1, -2], "further_charges_may_be_stable": true, "transition_levels": [{"charges": "+1/0", "above_valence_band_eV": 1.52, "below_conduction_band_eV": 0.8, "kind": "electron localised at the defect"}, {"charges": "0/-1", "above_valence_band_eV": null, "below_conduction_band_eV": null}, {"charges": "-1/-2", "above_valence_band_eV": 2.22, "below_conduction_band_eV": 0.1}], "formation_energy_with_fermi_level_at_valence_band_top_eV": {"+1": -0.56, "0": 0.96, "-1": 2.86, "-2": 5.08, "-3": 8.3}, "formation_energy_with_fermi_level_in_mid_gap_eV": 0.6, "growth_for_these_energies": {"favours_the_defect": "most", "chemical_potentials_from_elements_at_0_K_eV": {"Nb": -3.36, "Hf": -5.13}, "in_equilibrium_with": ["solid SrS from the Materials Project", "solid SrNb₃S₆ (structure by analogy)", "solid Sr₁₇Nb₁₀S₄₂ (structure by analogy)"]}, "unpaired_electrons": {"+1": 0, "0": 1, "-1": 2, "-2": 3}, "capture_of_a_carrier": {"charge_before": 0, "captures": "hole", "zero_phonon_line_eV": 1.52, "relaxation_energy_eV": 0.31, "mean_phonon_energy_meV": 39, "huang_rhys_factor": 8.1, "classical_barrier_to_nonradiative_capture_eV": 1.18, "emission_peak_if_radiative_eV": 1.21, "emission_width_at_300_K_eV": 0.32}}, "structure": {"cell": {"a": 7.088, "b": 9.746, "c": 6.741}, "sites": [["Sr", "4c", 0.0768, 0.25, 0.4768], ["Hf", "4a", 0, 0, 0], ["S", "4c", 0.4823, 0.25, 0.5941], ["S", "8d", 0.1981, 0.548, 0.694]], "relaxed_in": "r²SCAN", "starting_structure": "a calculated one from the Materials Project"}, "ground_state": {"method": "r²SCAN", "program": "our DFT code", "energy_above_hull_meV_per_atom": 7, "magnetic_order": "none"}, "notes_on_the_results": {"notes": ["Aligned by the mean electrostatic potential, HSE06's valence-band top lies 0.35 eV below r²SCAN's, and its conduction-band bottom 0.14 eV above r²SCAN's, whose gap is 1.83 eV with the supercell's settings. These values leave out spin–orbit coupling, which narrows the ground state's gap by 0.11 eV. Unless it is said below, a deep level stays put while those edges move, so its depth changes by that edge's shift.", "At the level (+1/0) the electron is localised on a single Nb (one with 6 S neighbours). Its energy is taken from the orbital that it fills, in the distorted cell with that orbital empty, since r²SCAN would spread it out, and moves with the conduction-band bottom from r²SCAN to HSE06. The level (0/−1) isn't settled, since if the localised electron comes out too deep, it comes out too near the conduction band. The crossing (+1/−1) doesn't depend on that, and lies 1.71 eV above the valence-band top.", "At a charge of +1, it has 6 S at 2.44 to 2.51 Å, where Hf had 6 S at 2.52 to 2.55 Å. At a charge of −1, with two unpaired electrons and 83% of the atoms' spin on one Nb, it has 6 S at 2.55 Å, where Hf had 6 S at 2.52 to 2.55 Å. At a charge of −2, with three unpaired electrons and 77% of the atoms' spin on one Nb, it has 6 S at 2.55 to 2.59 Å, where Hf had 6 S at 2.52 to 2.55 Å. At a charge of 0 the defect has the localised electron. 75% of its orbital is on one Nb. The Nb's 6 bonds to S, of 2.44 to 2.51 Å, lengthen by between 0.01 and 0.06 Å.", "At a charge of 0 the defect can capture a hole from the valence-band top, which frees 1.52 eV. The atoms then move, by 1.5 amu^½ Å in mass-weighted distance, and give 0.31 eV to phonons, so the emission peaks at 1.21 eV. Of that relaxation, 0.17 eV is the correction for the cell's size, mostly for the ions' polarisation beyond it. The motion and its forces are only those within the cell. By the forces that set off that motion, the phonons' mean energy is 39 meV, and so the Huang–Rhys factor is 8.1. That makes the band 0.26 eV wide at half its height in the cold, and 0.32 eV at 300 K. The two states' parabolas cross 1.2 eV up, which is the classical barrier to capture without light. Any error in HSE06's gap passes into these energies. Stiff modes rule the phonons' mean energy, so the Huang–Rhys factor is a lower bound. In our tests in GaN, this method's emission peaks were 0.15 to 0.9 eV too low.", "Where Nb has a partly filled d or f shell, its levels are less sure, since r²SCAN misplaces such a shell. At a charge of −3 a state with two unpaired electrons lay lowest in PBEsol, but had some of its charge in a band. So the one that was kept, with no unpaired electrons, may be an excited state, and that charge more stable than it seems. That near the conduction-band bottom, and at so high a charge, (−1/−2) may not lie in the gap at all, given the error of the correction for the cell's size.", "These numbers aren't settled, and are only for information. Counted from the valence-band top, the runs put the level (0/−1) at 1.89 eV.", "With the Fermi level less than 0.56 eV above the valence-band top its energy is below zero, so it would form until it had pushed the Fermi level back.", "At a charge of −3, where it isn't stable, the last carriers may be the band's own, which only so small a cell holds near the defect. The level (−1/−2) lies inside r²SCAN's own conduction band, and would leave the gap if it moved with that edge to HSE06's. The charge 0 is stable by only 0.18 eV, which is within this method's error, so it may not be stable at all. Each charge's spin was chosen at a k-point that splits degenerate levels, and in PBEsol unless another came close there, so a higher one may be the true one. Only the nearest neighbours are listed, so longer bonds may be left out.", "The remaining notes are on the crystal's structure and ground state.", "The crystal lies 7 meV per atom above another structure of this formula, one from OQMD in space group Pnma too but with its atoms arranged differently."]}, "run_times": {"this_property": ["Our DFT code, r²SCAN single point (20 atoms, 24 k-points): 33 s on 4 vCPUs (AMD EPYC).", "Our DFT code, HSE06 single point with band energies (20 atoms, 24 k-points, bands at 5 k-points): 4.3 min on 16 vCPUs (AMD EPYC).", "Our DFT code, r²SCAN single point with band energies (20 atoms, 54 k-points, bands at 4 k-points): 37 s on 4 vCPUs (AMD EPYC).", "Our DFT code, r²SCAN DFPT Γ-point phonons, permittivity and Born charges with their ground state (20 atoms, 36 k-points, further k-points of its own for the field's response): 3.1 min on 16 vCPUs (AMD EPYC).", "pydefect, finite-size charge corrections, 29 runs: 2 to 4 s each on 4 vCPUs (AMD EPYC), summing to 66 s.", "Its runs, timed or not, include those on the perfect crystal, and any on an element, but not those behind its hull of competing phases."]}}